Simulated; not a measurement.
{"film": "amorphous In–Ga–Zn oxide (In:Ga:Zn = 1:2:1)", "defect": "an oxygen vacancy", "method": "Plane-wave PAW DFT in VASP 6.6.1, with the potentials In_d, Ga_d_GW, Zn, O and H, at 450 eV, in a periodic amorphous cell of about 72 metal atoms, made self-consistent at the one k-point (¼, ¼, ¼). Each run begins with a rough one in PBEsol, which in a charged cell gives a BRMIX warning, as it starts from neutral atoms. Every run is a single point at a structure that r²SCAN relaxed in our DFT code, in a cell that a learned potential had quenched. A defect's structure is a minimum from a search about one site. It needn't be the lowest there, nor its charge the stable one. The cell has one defect for about 100 O, and a uniform background cancels any charge. Its O are matched to the perfect film's by the least movement, which also names any vacant site, and a distance from the defect is from the nearest of that site and its H. r²SCAN and LAK are meta-GGAs, and HSE06 is a screened hybrid. A hyperfine coupling, as ESR or ENDOR sees it, is between the cell's one unpaired electron and a nucleus, with the atoms at rest, scalar relativity and no spin–orbit coupling. It has an isotropic (Fermi contact) part and a dipolar one, and its principal values include both. The core's polarisation is included for O, and left out for the metals. The nuclear g-factors are 5.586 for ¹H, −0.758 for ¹⁷O, 1.231 for ¹¹⁵In, 1.344 for ⁶⁹Ga and 0.350 for ⁶⁷Zn, from PySCF's table. An atom's spin is that within its own sphere, so the atoms' spins add up to less than one, and H's small sphere holds only about 37% of a neutral H atom's. The spread is the share of the atoms over which the spin lies, by the participation ratio of their spins' sizes. The pattern's standard deviation is that in field of all the ESR lines together, resolved splittings included, from the couplings of all the cell's In, Ga and H, taken as those isotopes, over all directions, at a g of 2 and in a much greater field. It isn't one line's width, and where one nucleus gives most of it, ESR may see separate lines. In, Ga and Zn count as bonded to O within 2.65, 2.35 and 2.5 Å, and to H within 2.45, 2.2 and 2.25, and H to O within 1.3.", "film's_making": "The film is modelled by 8 cubic, periodic and stoichiometric cells of 171 atoms, with no surface and no hydrogen of their own. A learned potential cooled each from a melt, at 10 K/ps from 1,900 to 700 K, at no pressure. r²SCAN relaxed the cells to zero pressure, though a cube keeps a shear stress of about 1 GPa, and aged them: it put a vacancy (neutral, and +2) or a proton at each O, or a hydride beside each metal atom, relaxed, undid that and relaxed again, and kept any form that was over 0.04 eV lower with no O–O or metal–metal bond. A wider search can still find lower ones. A sputtered or ALD film isn't made so, and its structure may differ.", "known_errors": "Such a form is almost never the stable one, and many sites have none. Of about 2,100, 99% lay over the mean of the two neighbouring charges in HSE06, and a neutral H atom by 1.7 to 3.2 eV. In eight small radicals in r²SCAN, each element's largest principal values were on average within 3% of those of PySCF with all electrons. In another, whose spin lies in a p orbital of O, r²SCAN's isotropic part there was 50% too large, and HSE06's 4%. At a Zn with spin in its d shell, the core's term that is left out can exceed the isotropic coupling. In six defects' cells in r²SCAN, four k-points moved the largest isotropic coupling by at most 3%, though in three the gap closed, so a larger cell, which wasn't tried, might not hold the electron so. LAK's and HSE06's values are at r²SCAN's structure, and would differ at their own. No second code has repeated a film.", "lab_check": "Against the largest principal values at ten nuclei, of interstitial Zn in ZnSe, H in CaF₂, muonium in MgO and the radicals ZnH, GaO and InO, HSE06's median miss was 5%, with eight within 30%, which passes our bars of 15% and three quarters. r²SCAN's was 5%, and LAK's 6%. But the only Ga and In among them, in GaO and InO, were 46 and 68% too small in HSE06, 30 and 44% in r²SCAN, and 10 and 12% in LAK. We found no measured coupling of a vacancy, or in a film.", "series": "Hyperfine couplings: oxygen vacancies in amorphous In–Ga–Zn oxide (In:Ga:Zn = 1:2:1)", "cell": {"name": "cell 8, site 91", "atoms_with_no_defect": "In18 Ga36 Zn18 O99", "side_Å": 12.93, "film's_density_g/cm³": 5.66}, "charge": "+1", "metals_about_the_vacant_site_in_the_perfect_film": "InZn2", "atoms_within_4_Å_of_the_defect_or_described_below,_by_their_numbers_in_this_cell,_xyz_in_Å": "the vacant site: 0.00 0.00 0.00; Zn 56: -0.67 1.34 1.06; In 6: 1.59 -0.92 0.03; Zn 55: -1.28 -0.59 -1.25; O 111: 0.41 -1.50 -1.67; O 74: -2.17 0.95 -0.42; O 133: -0.12 0.34 2.72; O 79: 0.08 2.98 0.39; O 126: 1.66 1.64 -1.98; O 76: 2.26 -1.56 1.99; O 102: -0.66 -2.72 1.95; Ga 51: 1.30 3.06 -0.95; O 136: 3.33 -0.33 -1.02; O 152: -1.38 -0.10 -3.30; O 93: -2.94 -0.70 1.98; O 154: -2.25 1.79 2.28; Ga 37: -3.45 0.91 1.09; O 96: -2.66 -2.03 -1.72; In 15: 0.57 -1.72 3.35; Ga 53: -1.97 0.10 3.37; O 90: 2.55 -2.92 -0.46; In 13: 0.37 -1.50 -3.90; In 0: 3.05 -3.52 1.66", "electrons": "one more than O²⁻, OH⁻, H⁻ and H₂ need", "spin's_spread": {"r²SCAN": 0.039, "LAK": 0.038, "HSE06": 0.032}, "atom_with_the_most_spin_in_its_sphere": {"r²SCAN": "In 6", "LAK": "In 6", "HSE06": "In 6"}, "nuclei,_which_are_any_H_and_the_atoms_with_the_most_spin_or_contact_density": [{"nucleus": "¹¹⁵In of atom 6", "neighbours": "O at 2.12, 2.15, 2.17 and 2.27 Å; nearest metal Zn at 3.16 Å", "from_the_defect_Å": 1.84, "in_the_perfect_film": "O at 1.99, 2.10, 2.14, 2.20 and 2.30 Å; nearest metal Ga at 3.10 Å", "moved_from_there_Å": 0.26, "spin_in_s,_p_and_d": {"r²SCAN": "0.134 0.068 0.006", "LAK": "0.143 0.074 0.002", "HSE06": "0.157 0.068 0.008"}, "isotropic_coupling_MHz": {"r²SCAN": 4193, "LAK": 4219, "HSE06": 4464}, "principal_values_MHz": {"r²SCAN": [4118, 4122, 4339], "LAK": [4137, 4142, 4378], "HSE06": [4383, 4388, 4621]}}, {"nucleus": "¹⁷O of atom 111", "neighbours_(and_how_many_O_each_metal_has)": "Zn at 1.97 Å (4 O), In at 2.15 Å (4 O), In at 2.23 Å (6 O), Ga at 2.28 Å (5 O)", "from_the_defect_Å": 2.28, "in_the_perfect_film": "Ga at 2.00 Å (5 O), Ga at 2.03 Å (5 O), In at 2.10 Å (6 O), In at 2.30 Å (5 O)", "moved_from_there_Å": 1.05, "spin_in_s,_p_and_d": {"r²SCAN": "0.010 0.082 0.000", "LAK": "0.010 0.086 0.000", "HSE06": "0.011 0.083 0.000"}, "isotropic_coupling_MHz": {"r²SCAN": -87, "LAK": -89, "HSE06": -91}, "principal_values_MHz": {"r²SCAN": [-71, -72, -119], "LAK": [-74, -75, -120], "HSE06": [-75, -75, -124]}}, {"nucleus": "¹⁷O of atom 76", "neighbours_(and_how_many_O_each_metal_has)": "Zn at 2.10 Å (4 O), In at 2.13 Å (6 O), In at 2.17 Å (4 O), In at 2.18 Å (6 O)", "from_the_defect_Å": 3.39, "in_the_perfect_film": "Zn at 2.11 Å (4 O), In at 2.13 Å (6 O), In at 2.14 Å (5 O), In at 2.20 Å (6 O)", "moved_from_there_Å": 0.07, "spin_in_s,_p_and_d": {"r²SCAN": "0.007 0.055 0.000", "LAK": "0.007 0.059 0.000", "HSE06": "0.008 0.055 0.000"}, "isotropic_coupling_MHz": {"r²SCAN": -66.1, "LAK": -67.8, "HSE06": -68.9}, "principal_values_MHz": {"r²SCAN": [-55.4, -55.6, -87.3], "LAK": [-57.2, -57.5, -88.6], "HSE06": [-57.9, -58.2, -90.7]}}, {"nucleus": "⁶⁷Zn of atom 56", "neighbours": "O at 1.92, 2.01, 2.05 and 2.14 Å; nearest metal Ga at 2.82 Å", "from_the_defect_Å": 1.84, "in_the_perfect_film": "O at 1.91, 1.96, 2.02 and 2.03 Å; nearest metal Ga at 2.89 Å", "moved_from_there_Å": 0.23, "spin_in_s,_p_and_d": {"r²SCAN": "0.012 0.011 0.011", "LAK": "0.010 0.010 0.012", "HSE06": "0.012 0.012 0.009"}, "isotropic_coupling_MHz": {"r²SCAN": 53.3, "LAK": 43.8, "HSE06": 52.7}, "principal_values_MHz": {"r²SCAN": [48.7, 51.2, 59.9], "LAK": [38.9, 41.5, 51.1], "HSE06": [48.4, 50.4, 59.3]}}, {"nucleus": "¹¹⁵In of atom 13", "neighbours": "O at 2.08, 2.15, 2.19, 2.23, 2.30 and 2.32 Å; nearest metal Ga at 3.17 Å", "from_the_defect_Å": 4.19, "in_the_perfect_film": "O at 2.04, 2.10, 2.20, 2.22, 2.35 and 2.41 Å; nearest metal Zn at 3.06 Å", "moved_from_there_Å": 0.18, "spin_in_s,_p_and_d": {"r²SCAN": "0.005 0.002 0.001", "LAK": "0.005 0.002 0.001", "HSE06": "0.005 0.003 0.001"}, "isotropic_coupling_MHz": {"r²SCAN": 148, "LAK": 125, "HSE06": 138}, "principal_values_MHz": {"r²SCAN": [144, 145, 156], "LAK": [121, 121, 133], "HSE06": [134, 134, 146]}}, {"nucleus": "¹¹⁵In of atom 0", "neighbours": "O at 2.10, 2.13, 2.13, 2.20, 2.26 and 2.34 Å; nearest metal Zn at 3.07 Å", "from_the_defect_Å": 4.94, "in_the_perfect_film": "O at 2.08, 2.13, 2.14, 2.19, 2.24 and 2.37 Å; nearest metal Zn at 3.07 Å", "moved_from_there_Å": 0.05, "spin_in_s,_p_and_d": {"r²SCAN": "0.002 0.001 0.000", "LAK": "0.002 0.001 0.000", "HSE06": "0.002 0.001 0.000"}, "isotropic_coupling_MHz": {"r²SCAN": 59.7, "LAK": 47.7, "HSE06": 51.1}, "principal_values_MHz": {"r²SCAN": [58.5, 58.6, 62.0], "LAK": [46.4, 46.5, 50.1], "HSE06": [49.8, 49.9, 53.6]}}], "ESR_pattern's_standard_deviation_mT": {"whole": {"r²SCAN": 430.8, "LAK": 433.3, "HSE06": 458.5}, "without_the_nucleus_that_adds_most": {"r²SCAN": 18.3, "LAK": 15.0, "HSE06": 16.3}}, "run_times": ["r²SCAN single point with spin, and hyperfine couplings, in VASP (170 atoms): 2,388 s on 16 vCPUs (AMD EPYC).", "LAK single point with spin, and hyperfine couplings, in VASP (170 atoms): 1,722 s on 16 vCPUs (AMD EPYC).", "HSE06 single point with spin, and hyperfine couplings, in VASP (170 atoms): 3,993 s on 32 vCPUs (AMD EPYC)."]}